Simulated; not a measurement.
{"formula": "V2RhGe", "space_group": "P2_1/m", "property": "magnetic ordering temperature, exchange couplings and magnons", "method": {"name": "r²SCAN linear response, with a classical Monte Carlo", "program": "The DFT code and UppASD 6.0.2"}, "notes": ["The spins are turned slightly, with all the electrons free to relax, and the energy is mapped on E = −Σ J e·e over pairs of unit vectors, so a positive J favours parallel spins.", "The Curie–Weiss temperature is much rougher than an ordering temperature, and can have the wrong sign where couplings compete.", "A coupling's neighbours are the number of such pairs that an atom of its first site has, on average.", "An element's sites are numbered as they come in the structure.", "The remaining notes are on the crystal's structure and ground state.", "r²SCAN can give a metal moments that are too large, or that the real one lacks, and can choose the wrong order."], "structure": {"cell": {"a": 5.188, "b": 4.329, "c": 5.301, "beta": 113.08}, "sites": [["V", "2e", 0.1356, 0.25, 0.3591], ["V", "2e", 0.6354, 0.25, 0.3539], ["Rh", "2e", 0.1584, 0.25, 0.8597], ["Ge", "2e", 0.6557, 0.25, 0.8469]], "relaxed_in": "r²SCAN", "starting_structure": "a calculated one from the Alexandria database"}, "values": {"curie_temperature_K": 546, "mean_field_temperature_K": 883, "curie_weiss_temperature_K": -893, "model_keeps_the_order": true, "magnon_bandwidth_meV": 439, "spin_wave_stiffness_meV_Å2": 2430, "exchange_stiffness_pJ_per_m": 8.7, "mean_spins_with_what_they_induce_μB": {"V1": 1.13, "V2": 1.62}, "chief_couplings": [{"pair": "V1–V2", "distance_Å": 2.58, "neighbours": 1, "spins": "opposed", "J_meV": -62.3}, {"pair": "V1–V2", "distance_Å": 2.6, "neighbours": 1, "spins": "opposed", "J_meV": -73.5}, {"pair": "V1–V2", "distance_Å": 2.64, "neighbours": 2, "spins": "opposed", "J_meV": -41.0}, {"pair": "V1–V1", "distance_Å": 3.25, "neighbours": 2, "spins": "parallel", "J_meV": -14.0}, {"pair": "V2–V2", "distance_Å": 3.28, "neighbours": 2, "spins": "parallel", "J_meV": -21.7}, {"pair": "V2–V2", "distance_Å": 4.07, "neighbours": 2, "spins": "parallel", "J_meV": 11.4}, {"pair": "V2–V2", "distance_Å": 5.19, "neighbours": 2, "spins": "parallel", "J_meV": 15.3}]}, "ground_state": {"method": "r²SCAN", "program": "dft", "energy_above_hull_meV_per_atom": 49, "magnetic_order": "ferrimagnetic"}, "notes_on_the_results": {"notes": ["In this calculation it is a metal.", "All of one atom's couplings add up to: V1 +202, V2 +252 meV. In such a sum each counts as positive where it favours this order. The model fades them out between 12 and 24 Å, and each sum is of the faded ones, though the chief couplings are given whole. In the model, parallel spins lie 241 meV per spin above this order, with the structure held.", "In the model this order is stable against every small turn, so no spiral, canting or other order lies lower.", "Pairs with the small moments of V1 carry 78% of the couplings. Such moments change their size as they turn, which the model leaves out, so the temperatures are rough. Couplings that oppose this order cancel 34% of those that favour it. The Monte Carlo's figure is sensitive to errors in that share. In a ferrimagnet the Curie–Weiss temperature describes only the susceptibility far above the transition, and says little about the transition itself.", "The magnons are from linear spin-wave theory without anisotropy. Their stiffness is the geometric mean of three principal values that run from 930 to 6600 meV Å². The higher magnons would be broadened by the electrons' spin flips.", "The response is on a k-mesh of 900 points, with a smearing of 0.1 eV.", "A metal's distant couplings converge slowly. In our test on 142 metals of up to 16 atoms, by the force theorem, a k-mesh 1.5 times as fine, with the couplings faded out by 36 Å, changed the mean-field temperature by a median 1%. It changed those stiffnesses and magnon speeds that we would give as values by a median 3%, and one in ten by over 14%, and it reversed the order's stability against small turns in 9 of the metals."]}, "run_times": {"this_property": ["r²SCAN single point (8 atoms, 150 k-points, spin-polarised, light settings): 11 s on 4 vCPUs (AMD EPYC).", "r²SCAN single point with exchange couplings (8 atoms, 900 k-points, spin-polarised): 9.6 min on 16 vCPUs (Intel Xeon).", "UppASD, classical Heisenberg Monte Carlo temperature scan with the model's ground state and spin waves (4 spins and 4,232 couplings per cell, supercells of some thousands of spins): 7.4 min on 4 vCPUs (AMD EPYC).", "Together these used 3.1 vCPU-hours."]}}